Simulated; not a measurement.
{"formula": "NbBr3", "space_group": "P-1", "property": "band gap", "method": {"name": "HSE06, without phonons or spin–orbit coupling, but for the values that name the coupling", "program": "dft", "known_error": "We have no test on such crystals, and in our tests on other compounds of early transition metals HSE06 was usually wider than the measured gap, mostly an edge of absorption, by 0.4 to 1.0 eV."}, "notes": ["Coordinates of k are in the reciprocal axes of the conventional cell."], "values": {"band_gap_eV": 1.12, "gap_type": "direct", "valence_top_at": "zone-boundary point k = (0.5, 0.5, 0.5)", "conduction_bottom_at": "zone-boundary point k = (0.5, 0.5, 0.5)", "least_direct_gap_eV": 1.12, "band_gap_with_spin_orbit_eV": 1.13}, "structure": {"cell": {"a": 6.131, "b": 6.136, "c": 7.188, "alpha": 69.07, "beta": 66.68, "gamma": 64.1}, "sites": [["Nb", "2i", 0.1285, 0.1284, 0.0003], ["Br", "2i", 0.0742, 0.75, 0.2872], ["Br", "2i", 0.2411, 0.5624, 0.7796], ["Br", "2i", 0.4276, 0.1007, 0.2228]], "relaxed_in": "r²SCAN+rVV10", "starting_structure": "a calculated one from the Alexandria database"}, "ground_state": {"method": "r²SCAN+rVV10", "program": "dft", "energy_above_hull_meV_per_atom": 53, "band_gap_eV": 0.39, "magnetic_order": "none"}, "notes_on_the_results": {"notes": ["The gap with spin–orbit coupling is HSE06's, plus the 0.01 eV that the coupling adds to the gap in r²SCAN on this structure."]}, "run_times": {"this_property": ["HSE06 single point with band energies (8 atoms, 80 k-points, bands at 5 k-points): 28 s on 16 vCPUs (Intel Xeon).", "r²SCAN single point, 2 runs (8 atoms): 13 s (48 k-points) and 14 s (180 k-points) on 4 vCPUs (Intel Xeon).", "r²SCAN single point with band energies (8 atoms, 100 k-points, bands at 301 k-points): 9 s on 16 vCPUs (Intel Xeon).", "r²SCAN single point with band energies, 2 runs (8 atoms, 100 k-points): 13 s (bands at 15 k-points) and 24 s (bands at 52 k-points) on 4 vCPUs (Intel Xeon).", "r²SCAN+SOC single point with band energies (8 atoms, 80 k-points, with a search for the band edges over many further k-points): 5 s on 16 vCPUs (AMD EPYC).", "Together these used 15 vCPU-minutes.", "Of these, the runs added for a study of the band edges with spin–orbit coupling (methods run: r²SCAN, r²SCAN+SOC) used 8.0 vCPU-minutes.", "A calculation may also rest on runs that weren't added for it."]}}